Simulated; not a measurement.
{"formula": "Cu3Sn", "space_group": "P6_3/mmc", "property": "dilute substitutional solute", "of": {"solute": "Y"}, "method": {"name": "r²SCAN supercell, relaxed in a fixed cell and corrected for its strain", "program": "dft", "known_error": "In pure non-magnetic metals, plain r²SCAN missed 22 measured heats of solution by 0.13 eV on average and up to 0.5, 32 changes of volume by 0.6 Å³ and up to 3.8, with transition metals' the worst, and 18 bindings with a vacancy by 0.07 eV and up to 0.2, and all three heats at saturation were 0.3 to 0.7 eV too high; no compound was checked."}, "notes": ["One atom of Y took the place of one of Sn or Cu in a supercell of 48 atoms that repeats every 9.5 Å, and the atoms were relaxed in the fixed cell. Each of two unlike sites was calculated.", "The values leave out spin–orbit coupling.", "The remaining notes are on the crystal's structure and ground state.", "r²SCAN puts grey tin, the reference for Sn, about 0.1 eV per atom too far below white tin, the metal (against the real difference in Mehl et al., arXiv:2010.07168). So a metal's formation energy can be about 0.1 eV too high for each Sn atom, as our fit to measured intermetallics also finds, with a wide scatter. That changes its energy above the hull only where elemental Sn is a competing phase."], "structure": {"cell": {"a": 5.512, "c": 4.27}, "sites": [["Cu", "6h", 0.8446, 0.6892, 0.25], ["Sn", "2c", "1/3", "2/3", 0.25]], "relaxed_in": "r²SCAN", "starting_structure": "a calculated one from the Materials Project"}, "values": {"replaces": "Sn", "heat_of_solution_from_its_element_eV": -0.52, "chemical_potential_of_the_replaced_atom_for_that_heat_from_its_element_eV": 0.0, "heat_of_solution_at_saturation_eV": 1.56, "change_of_volume_Å3_per_solute_atom": 9.3}, "ground_state": {"method": "r²SCAN", "program": "dft", "energy_above_hull_meV_per_atom": 26, "magnetic_order": "none"}, "notes_on_the_results": {"notes": ["Its heat of solution on Sn is −0.52 eV, counted from hcp Y (space group P6_3/mmc, ferromagnetic in r²SCAN, unlike the real metal; the moments lower that metal by about 40 meV per Y atom), so dissolving it gives off heat. By these energies the host lies above a mixture of other phases, and so can't grow in equilibrium. The conditions that those would set stand in for its growth, with a chemical potential, counted from the element at 0 K, of 0.00 eV for Sn. The heat would be 0.22 eV on Cu. At saturation the heat on Sn is 1.56 eV, with chemical potentials, counted from the elements at 0 K, of −2.08 eV for Y and 0.00 eV for Sn, in equilibrium with elemental Cu, elemental Sn and solid Y₃Cu₄Sn₄ from the Materials Project. The higher the heat at saturation, the less dissolves. The host lies 26 meV per atom above its competing phases of other formulas, and is taken as level with them for the chemical potentials, which is a convention: setting them by the host and some of those phases could move a heat by many times that much.", "With the Y on Sn, relaxing moves the nearest atoms: 12 Cu by 0.10 to 0.25 Å outwards. The Y ends 0.02 Å off the site, and as nearest neighbours has 12 Cu at 2.87 to 2.96 Å. By the cell's stress and the host's bulk modulus, each atom of Y would swell the crystal by 9.3 Å³, or 66% of a mean atom's volume. For the fixed cell's strain, 0.03 eV has been taken off its energy there. For a large misfit, larger cells changed the heats by up to 0.2 eV in our three tests, and may change them by more. This state has no moments, and no run started with one on the solute.", "On Cu the Y would change the volume by +21.1 Å³, and has 10 Cu at 2.75 to 3.25 Å and 4 Sn at 2.96 Å.", "No site between the atoms was calculated. Each cell was relaxed again after the Y had been pushed 0.3 Å off its place, so that no symmetry could hold it. That gained no more than 0.02 eV. A lower form may still have been missed. Zero-point motion and the entropy of vibrations are left out."]}, "run_times": {"this_property": ["Choice of a supercell: 2 s on 16 vCPUs (Intel Xeon).", "r²SCAN single point, 3 runs (8 atoms, 1,296 k-points): 19 to 21 s each on 4 vCPUs (AMD EPYC), summing to 59 s.", "r²SCAN single point, 4 runs (48 atoms): from 46 s (3×3×3 k-mesh, spin-polarised) to 4.2 min (6×6×6 k-mesh) on 16 vCPUs (AMD EPYC), summing to 8.0 min.", "r²SCAN relaxation in a fixed cell, 6 runs (48 atoms, 3×3×3 k-mesh): from 51 s (6 steps) to 1.7 min (5 steps) on 16 vCPUs (AMD EPYC), summing to 7.6 min.", "Together these used 4.2 vCPU-hours.", "Its runs, timed or not, include those on the perfect crystal, but not any shared ones behind its elements' energies and its competing phases."]}}